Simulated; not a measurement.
{"formula": "NiPd2Sb2", "space_group": "Ibam", "property": "optical response and colour of a metal", "method": {"name": "r²SCAN", "program": "dft", "known_error": "In our tests on 21 metals, its reflectance near 633 nm missed the measured one by 4 percentage points in the median, but by 19 to 28 in copper, TiN and AuAl₂, and in an earlier test by 38 in VN."}, "notes": ["The spectrum is that of independent particles, without local fields or spin–orbit coupling. The free electrons' damping isn't calculated, but taken as 0.1 eV. The transitions between bands are smeared by 0.1 eV, and their lifetimes, which would smooth peaks and dips, are left out.", "A reflectance is a flat surface's at normal incidence, and the colour is that of its mirror reflection in daylight. They and ε are means over polarisations. The film is free-standing and has that mean ε, and the sunlight is AM1.5G. The sphere is far smaller than the wavelength, and a value for a range is a mean over photon energy.", "The lowest plasmon is taken as the first energy at which ε₁ rises through zero with an ε₂ under 2, or under 5 if that zero is sharp. The strongest peak of energy loss can lie far higher. Over 8 eV ε₁ often grazes zero, so the plasmon can be many eV wide, and another zero could have counted. Its energy hasn't been tested against measurement."], "structure": {"cell": {"a": 6.345, "b": 11.024, "c": 5.1}, "sites": [["Ni", "4a", 0, 0, 0.25], ["Pd", "8j", 0.139, 0.3965, 0], ["Sb", "8j", 0.2245, 0.1484, 0]], "relaxed_in": "r²SCAN", "starting_structure": "a calculated one from the Alexandria database"}, "values": {"unscreened_plasma_energy_of_free_electrons_eV": 4.5, "least_unscreened_plasma_energy_over_polarisations_eV": 4.06, "polarisation_of_plasmon_and_onset": "along b", "lowest_plasmon_eV": 16.31, "interband_onset_eV": null, "reflectance_percent": {"450 nm": 58, "550 nm": 58, "633 nm": 62, "650 nm": 62}, "permittivity_at_633_nm": {"ε1": -6.2, "ε2": 24}, "interband_ε2": {"0.5 eV": 50, "0.75 eV": 41, "1 eV": 39, "1.25 eV": 38, "1.5 eV": 31, "2 eV": 23, "3 eV": 13, "5 eV": 7.2}, "plasmonic_quality_−ε1/ε2_at_633_nm": 0.26, "colour_CIELAB": {"L*": 81, "a*": 2, "b*": 1, "C*": 2}, "sunlight_absorbed_by_an_opaque_piece_percent": 37, "daylight_through_a_10_nm_film_percent": 21, "width_of_hyperbolic_range_eV": 0.0, "absorption_of_a_small_sphere_in_water_um2_per_um3": {"400 to 700 nm": 15, "700 to 1350 nm": 4.2}, "mean_interband_ε2_from_800_to_2500_nm": 39}, "ground_state": {"method": "r²SCAN", "program": "dft", "energy_above_hull_meV_per_atom": 1, "magnetic_order": "none"}, "notes_on_the_results": {"notes": ["The free electrons' plasma energy is 4.50 eV (4.2 along a, 5.2 along b and 4.1 along c). The plasmon is given for light polarised along b, where the crystal conducts best. With the transitions between bands, the lowest plasmon lies at 16.31 eV, where that polarisation's ε₁ rises through zero and ε₂, with the free electrons' part, is 0.99.", "For light polarised along b, the ε₂ of the transitions between bands is already over 1 at 0.3 eV, the lowest energy that is looked at, so no onset is given. A clear window, in which it stays under 1 just above the plasmon, is looked for only where the plasmon lies under 5 eV.", "At 633 nm, depending on the polarisation, it reflects 59% along a, 64% along b and 62% along c, a contrast of 6 points by the unrounded values.", "The absorption of a small sphere of it in water has no strong, clear peak between 0.5 and 5 eV, but rises to 71 μm² per μm³ by 5 eV. The sphere's plasmon needs ε₁ near −3.5 and a small ε₂.", "From 0.84 eV to 1.33 eV, ε₁ is negative for one polarisation and positive for another, and that is the widest of several such stretches. But to count as hyperbolic it has to be larger in size than ε₂ in both, and no such range is 0.05 eV wide. Within that stretch it comes nearest at 1.12 eV, where ε is 6.7 + 36i along a, −9.1 + 45i along b and −1.4 + 39i along c."]}, "run_times": {"this_property": ["r²SCAN single point with independent-particle optics (10 atoms, 320 k-points, 160-point k-mesh for the optics, 168 bands, k·p interpolation between the k-points): 3.0 min on 4 vCPUs (AMD EPYC)."]}}